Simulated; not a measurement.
{"formula": "Ca11Mn2N10", "space_group": "Cm", "property": "electric field gradients and quadrupole couplings", "method": {"name": "r²SCAN", "program": "dft", "known_error": "In our tests on 74 crystals, none a known magnet or with a U, 83 quadrupole couplings lay typically 10% from the measured ones, but small ones can be far off, and in four salts with nearly degenerate d orbitals Fe's Mössbauer splittings were mostly 1.6 to 3 times too large."}, "notes": ["The gradients are for atoms at rest. Vzz is the tensor's principal value of largest size. A coupling is the size of eQVzz/h, for the isotope's tabulated quadrupole moment Q (Stone, IAEA, INDC(NDS)-0833, 2021). A site's number counts its element's sites in the structure's order.", "The gradients are those of the magnetic state, whose order, uneven filling of the orbitals or slight distortion can give a site a gradient or an asymmetry that the structure's symmetry forbids. Where it makes a site's atoms differ, the largest is given. An NQR line leaves out the hyperfine field of that order, which would split it.", "The remaining notes are on the crystal's structure and ground state.", "r²SCAN can choose the wrong magnetic order, or give one to a crystal that really has none."], "caution": "The crystal's structure or ground state is in some doubt; see the notes after the results.", "structure": {"cell": {"a": 6.326, "b": 10.414, "c": 12.294, "beta": 93.58}, "sites": [["Ca", "2a", 0, 0, 0], ["Ca", "2a", -0.2027, 0, 0.6373], ["Ca", "2a", 0.2183, 0, 0.2556], ["Ca", "4b", 0.2068, 0.2152, 0.5026], ["Ca", "4b", 0.315, 0.305, 0.2477], ["Ca", "4b", 0.3983, 0.1935, 1.0167], ["Ca", "4b", 0.2519, 0.1965, 0.7558], ["Mn", "2a", 0.6283, 0, 0.3849], ["Mn", "2a", 0.5857, 0, 0.8778], ["N", "2a", 0.3122, 0, 0.8928], ["N", "2a", 0.8861, 0, 0.3657], ["N", "4b", 0.1051, 0.166, 0.1313], ["N", "4b", -0.0389, 0.1965, 0.6329], ["N", "4b", 0.2061, 0.3575, 0.9012], ["N", "4b", 0.4854, 0.1422, 0.3669]], "relaxed_in": "r²SCAN", "starting_structure": "a calculated one from the Materials Project"}, "values": {"sites": {"Ca1": {"Vzz_1e21_V_per_m2": 2.59, "asymmetry": 0.59, "isotope": "43Ca", "quadrupole_coupling_size_MHz": 2.55, "highest_NQR_line_MHz": 0.527}, "Ca2": {"Vzz_1e21_V_per_m2": -7.91, "asymmetry": 0.2, "isotope": "43Ca", "quadrupole_coupling_size_MHz": 7.81, "highest_NQR_line_MHz": 1.67}, "Ca3": {"Vzz_1e21_V_per_m2": 5.28, "asymmetry": 0.16, "isotope": "43Ca", "quadrupole_coupling_size_MHz": 5.21, "highest_NQR_line_MHz": 1.11}, "Ca4": {"Vzz_1e21_V_per_m2": 5.16, "asymmetry": 0.74, "isotope": "43Ca", "quadrupole_coupling_size_MHz": 5.09, "highest_NQR_line_MHz": 1.03}, "Ca5": {"Vzz_1e21_V_per_m2": 4.11, "asymmetry": 0.23, "isotope": "43Ca", "quadrupole_coupling_size_MHz": 4.06, "highest_NQR_line_MHz": 0.864}, "Ca6": {"Vzz_1e21_V_per_m2": 5.26, "asymmetry": 0.12, "isotope": "43Ca", "quadrupole_coupling_size_MHz": 5.18, "highest_NQR_line_MHz": 1.11}, "Ca7": {"Vzz_1e21_V_per_m2": 3.52, "asymmetry": 0.48, "isotope": "43Ca", "quadrupole_coupling_size_MHz": 3.47, "highest_NQR_line_MHz": 0.726}, "Mn1": {"Vzz_1e21_V_per_m2": -6.68, "asymmetry": 0.55, "Vzz_axis": "along b", "isotope": "55Mn", "quadrupole_coupling_size_MHz": 53.3, "highest_NQR_line_MHz": 15.2}, "Mn2": {"Vzz_1e21_V_per_m2": -5.52, "asymmetry": 0.04, "Vzz_axis": "at 62° to its shortest bond (to N)", "isotope": "55Mn", "quadrupole_coupling_size_MHz": 44.0, "highest_NQR_line_MHz": 13.2}, "N1": {"Vzz_1e21_V_per_m2": 0.54, "asymmetry": 0.41, "isotope": "14N", "quadrupole_coupling_size_MHz": 0.265, "highest_NQR_line_MHz": 0.226}, "N2": {"Vzz_1e21_V_per_m2": 5.12, "asymmetry": 0.27, "isotope": "14N", "quadrupole_coupling_size_MHz": 2.53, "highest_NQR_line_MHz": 2.07}, "N3": {"Vzz_1e21_V_per_m2": -0.52, "asymmetry": 0.56, "isotope": "14N", "quadrupole_coupling_size_MHz": 0.257, "highest_NQR_line_MHz": 0.228}, "N4": {"Vzz_1e21_V_per_m2": 2.67, "asymmetry": 0.54, "isotope": "14N", "quadrupole_coupling_size_MHz": 1.32, "highest_NQR_line_MHz": 1.17}, "N5": {"Vzz_1e21_V_per_m2": 3.54, "asymmetry": 0.49, "isotope": "14N", "quadrupole_coupling_size_MHz": 1.75, "highest_NQR_line_MHz": 1.53}, "N6": {"Vzz_1e21_V_per_m2": 1.02, "asymmetry": 0.73, "isotope": "14N", "quadrupole_coupling_size_MHz": 0.503, "highest_NQR_line_MHz": 0.468}}}, "ground_state": {"method": "r²SCAN", "program": "dft", "energy_above_hull_meV_per_atom": 79, "magnetic_order": "ferromagnetic", "kind_of_order_is_decided_in_this_method": false}, "notes_on_the_results": {"notes": ["By Löwdin's projections, Mn1's d orbitals hold 5.53 electrons, and dxy + dx²−y² − (dxz + dyz)/2 − dz² is +0.07, with z along the axis of Vzz; Mn2's d orbitals hold 5.54 electrons, and dxy + dx²−y² − (dxz + dyz)/2 − dz² is −0.02, with z along the axis of Vzz. These counts move charge from anions to cations, so they compare only between sites with like neighbours, and to about 0.03 electron. A positive imbalance makes Vzz more positive, but uneven p orbitals, which aren't counted, often outweigh it.", "The remaining notes are on the crystal's structure and ground state.", "The crystal's relaxation moved far from the starting structure.", "The magnetic order is undecided, since the lowest states are too close to rank with confidence.", "Without a U, the gap in r²SCAN of a compound with moments on an open d shell can be several times too narrow."]}, "run_times": {"this_property": ["r²SCAN single point with electric field gradients (23 atoms, 96 k-points, spin-polarised): 63 s on 16 vCPUs (AMD EPYC).", "r²SCAN single point (23 atoms, 96 k-points, spin-polarised): 75 s on 16 vCPUs (AMD EPYC).", "Together these used 37 vCPU-minutes."]}}